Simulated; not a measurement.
{"formula": "GaAs", "crystal": "GaAs", "space_group": "F-43m", "property": "how much a point defect lowers the lattice thermal conductivity", "of": {"defect": "W between the atoms", "charge": 0, "unpaired_electrons": 0, "masses_amu": {"W": 183.8}, "1e20_per_cm3_as_percent_of_the_atoms": 0.23}, "series": ["Defects between the atoms in GaAs, at a charge of 0, as scatterers of heat", "W between the atoms in GaAs, at each charge, as a scatterer of heat", "W between the atoms in different crystals, at a charge of 0, as a scatterer of heat"], "method": {"programs": "VASP 6.6.1 for the forces, phono3py 4.13 for three-phonon scattering and the Boltzmann equation, FourPhonon 1.3 for four-phonon scattering, and our own scripts for the sum over the three lowest branches, isotope scattering (by Tamura's formula), relaxations, force constants and T-matrix", "steps": ["The defect's spin and starting structure were taken from a separate search of ours in VASP, among several structures. By that search's energies in r²SCAN, set against HSE06's band edges, this is its stable charge for Fermi levels from 0.83 to 1.36 eV above the valence-band top, in a gap of 1.36 eV.", "It was relaxed in r²SCAN in supercells of 64 and 216 sites, and from r²SCAN's structure in HSE06 and in PBEsol in 64, each at that method's own lattice constants. Since one k-point can distort a defect in the small supercell, r²SCAN relaxed it there with 4 symmetric ones, and the force that one alone then leaves was taken out of the other two methods' relaxations. Its distances and stretching constants are given for the large supercell in r²SCAN, and for the small one in the other two.", "In each of those, force constants were calculated for the guest and its first neighbours, and for any far-moved or spin-bearing atoms and their neighbours, by moves of ±0.02 Å, with symmetry used for equivalent atoms. HSE06 and PBEsol take the change from the small supercell to the large one from r²SCAN. Further out, to about 11 Å, the change in the force constants comes from the defect's strain and the pure crystal's third-order constants.", "Each phonon's rate of scattering is the T-matrix's, which holds to all orders for one defect in an endless crystal (after Mingo and others, 2010). It's averaged over the defect's orientations, multiplied by the concentration, and added to the phonon's other rates. A rate that is given for a frequency is a weighted mean over the phonons within about 12% of it, each scaled to it as the fourth power (or within about 20% and as the square, for the pure crystal's). So near a sharp resonance it can be far from the rate at that very frequency. Mass and bonds interfere, so their separate parts don't add up to the whole. A resonance here is a frequency at which one scattering channel's phase shift rises through an odd multiple of π/2, where that channel scatters as strongly as it can. It may be sharp or very broad, and is counted only if the shift goes on by at least 0.1π before it falls back. The shifts are found with the crystal's spectrum smoothed over about 0.2% of its highest frequency, so a resonance that needs a sharper feature of that spectrum, such as a flat band's edge, isn't counted. In 200 tests on coarser grids of frequencies and wavevectors, 96% gave the same result within 3%. In the others the lowest resonance moved by up to 60%, or was found on only one grid.", "The pure crystal was relaxed in each method, at 0 K and with no thermal expansion. HSE06's was relaxed in r²SCAN with the hybrid's change in the forces and stress added, as found in a supercell of 64 atoms.", "Its harmonic force constants come from moving each atom by ±0.02 Å, in r²SCAN in a supercell of 216 atoms. HSE06's and PBEsol's are those, plus the method's own difference from r²SCAN in 64 atoms. Each supercell has one k-point, away from Γ, and a cutoff of 420 eV. The host's Ga has its d shell in the PAW core. The dipoles' long-range part has VASP's Born charges in PBEsol, and the electronic permittivity in r²SCAN from our DFT code. It's multiplied by 1.01 in HSE06 and 0.88 in PBEsol, as fitted to their distant force constants.", "Its third- and fourth-order constants were fitted to the forces in small, randomly shaken supercells, in r²SCAN and in PBEsol. HSE06 has no fit of its own. It takes r²SCAN's, with the third order multiplied by 1.03, the ratio of the two methods' cubic forces in one shaken supercell.", "The conductivity is the lattice's alone, with three-phonon, four-phonon and natural isotope scattering, and is a mean over directions unless one is named. Relaxation times were summed over a mesh of 29,791 wavevectors, except in the three lowest branches, which our own script summed over 6,000 distinct ones that crowd towards Γ. There the three- and four-phonon rates are interpolated, with the three-phonon ones near Γ calculated on meshes two and four times as fine. For longer waves than were calculated, both are taken to fall as the square of the frequency. What the full solution of the Boltzmann equation adds to the relaxation times' result was taken from a mesh of 9,261 wavevectors, and the tunnelling between branches was added."], "known_error": "This method missed our pass mark against measurements at 300 K. For 11 impurities that give few free carriers, r²SCAN's added thermal resistivity is typically off by a factor of 1.6, either way, where the mark was 1.5. The worst three are off by 2.5 to 3, and the conductivity itself typically by 22%. Of 21 pairs of their samples that differ clearly, 15 are in the right order. A twelfth impurity gave no result. No interstitial is in that check. The change in the force constants is cut off beyond the nearest atoms, in every method alike. Against r²SCAN's own forces for a frozen sound wave, on ten dopants, that put the bonds' part of the scattering off by about 10% in the middle of the acoustic band, and by a typical factor of 1.5 (2.7 at worst) at the lowest frequencies tested, either way. Against published calculations of 12 defects, r²SCAN's added resistivity is within 40% for nine. For three shallow dopants it's about two to four times smaller than theirs, which we haven't explained."}, "results": {"r²SCAN": {"mean_conductivity_at_300_K_W_per_m_K": {"pure": 43.2, "1e17 per cm³": 43.0, "1e18 per cm³": 41.9, "1e19 per cm³": 34.8, "1e20 per cm³": 18.4, "1e21 per cm³": 7.34}, "defects_per_cm3_that_lower_it_by": {"a tenth": 4.1e+18, "half": 6.4e+19}, "with_1e20_defects_per_cm3": {"fall_at_300_K_percent": 57, "added_thermal_resistivity_at_300_K_m_K_per_kW": 31, "conductivity_at_300_K_with_part_of_the_scattering_W_per_m_K": {"the change of the bonds alone, as if the guest had no mass": 21.8}, "other_conductivities_W_per_m_K": {"at 200 K": {"pure": 70.5, "with_defects": 24.7}, "at 400 K": {"pure": 30.7, "with_defects": 15.0}, "at 600 K": {"pure": 19.0, "with_defects": 11.0}, "with boundaries that limit free paths to 20 nm, at 300 K": {"pure": 7.19, "with_defects": 4.62}, "with boundaries that limit free paths to 100 nm, at 300 K": {"pure": 16.6, "with_defects": 7.76}, "with boundaries that limit free paths to 1000 nm, at 300 K": {"pure": 31.2, "with_defects": 11.9}}, "below_which_half_of_the_heat_is_carried_by_relaxation_times_at_300_K": {"frequency_THz": {"pure": 1.8}, "free_path_nm": {"pure": 190}}, "mean_scattering_rates_of_phonons_at_300_K_per_ns": {"0.5 THz": {"by_the_defects": 0.14, "by_their_bonds_alone": 0.052, "in_the_pure_crystal": 2.2}, "1 THz": {"by_the_defects": 3.5, "by_their_bonds_alone": 1.2, "in_the_pure_crystal": 4.8}, "1.5 THz": {"by_the_defects": 52, "by_their_bonds_alone": 27, "in_the_pure_crystal": 9.0}, "2 THz": {"by_the_defects": 160, "by_their_bonds_alone": 140, "in_the_pure_crystal": 30}, "3 THz": {"by_the_defects": 120, "by_their_bonds_alone": 99, "in_the_pure_crystal": 49}, "4 THz": {"by_the_defects": 39, "by_their_bonds_alone": 110, "in_the_pure_crystal": 85}}}, "lowest_resonance": {"frequency_THz": 1.8}, "the_guest's_neighbours": [{"to": "4 Ga", "distance_Å": 2.56, "stretching_constant_eV_per_Å2": 5.5}, {"to": "6 As", "distance_Å": 2.87, "stretching_constant_eV_per_Å2": 2.6}], "principal_stiffnesses_against_moving_that_atom_alone_eV_per_Å2": {"W": [11.3, 11.3, 11.3]}}, "HSE06": {"mean_conductivity_at_300_K_W_per_m_K": {"pure": 46.9, "1e17 per cm³": 46.8, "1e18 per cm³": 45.6, "1e19 per cm³": 37.7, "1e20 per cm³": 19.9, "1e21 per cm³": 7.94}, "defects_per_cm3_that_lower_it_by": {"a tenth": 4.1e+18, "half": 6.3e+19}, "with_1e20_defects_per_cm3": {"fall_at_300_K_percent": 58, "added_thermal_resistivity_at_300_K_m_K_per_kW": 29, "conductivity_at_300_K_with_part_of_the_scattering_W_per_m_K": {"the change of the bonds alone, as if the guest had no mass": 24.0}, "other_conductivities_W_per_m_K": {"at 200 K": {"pure": 76.5, "with_defects": 26.7}, "at 400 K": {"pure": 33.4, "with_defects": 16.2}, "at 600 K": {"pure": 20.8, "with_defects": 11.9}, "with boundaries that limit free paths to 20 nm, at 300 K": {"pure": 7.42, "with_defects": 4.78}, "with boundaries that limit free paths to 100 nm, at 300 K": {"pure": 17.3, "with_defects": 8.11}, "with boundaries that limit free paths to 1000 nm, at 300 K": {"pure": 33.3, "with_defects": 12.6}}, "below_which_half_of_the_heat_is_carried_by_relaxation_times_at_300_K": {"frequency_THz": {"pure": 1.8}, "free_path_nm": {"pure": 220}}, "mean_scattering_rates_of_phonons_at_300_K_per_ns": {"0.5 THz": {"by_the_defects": 0.12, "by_their_bonds_alone": 0.042, "in_the_pure_crystal": 1.9}, "1 THz": {"by_the_defects": 3.0, "by_their_bonds_alone": 0.95, "in_the_pure_crystal": 4.4}, "1.5 THz": {"by_the_defects": 38, "by_their_bonds_alone": 18, "in_the_pure_crystal": 7.9}, "2 THz": {"by_the_defects": 160, "by_their_bonds_alone": 140, "in_the_pure_crystal": 27}, "3 THz": {"by_the_defects": 110, "by_their_bonds_alone": 100, "in_the_pure_crystal": 50}, "4 THz": {"by_the_defects": 46, "by_their_bonds_alone": 76, "in_the_pure_crystal": 70}}}, "lowest_resonance": {"frequency_THz": 1.9}, "the_guest's_neighbours": [{"to": "4 Ga", "distance_Å": 2.56, "stretching_constant_eV_per_Å2": 5.5}, {"to": "6 As", "distance_Å": 2.85, "stretching_constant_eV_per_Å2": 2.9}], "principal_stiffnesses_against_moving_that_atom_alone_eV_per_Å2": {"W": [12.0, 12.0, 12.0]}}, "PBEsol": {"mean_conductivity_at_300_K_W_per_m_K": {"pure": 36.9, "1e17 per cm³": 36.8, "1e18 per cm³": 35.5, "1e19 per cm³": 28.9, "1e20 per cm³": 16.0, "1e21 per cm³": 6.75}, "defects_per_cm3_that_lower_it_by": {"a tenth": 3.1e+18, "half": 6.5e+19}, "with_1e20_defects_per_cm3": {"fall_at_300_K_percent": 57, "added_thermal_resistivity_at_300_K_m_K_per_kW": 35, "conductivity_at_300_K_with_part_of_the_scattering_W_per_m_K": {"the change of the bonds alone, as if the guest had no mass": 18.3}, "other_conductivities_W_per_m_K": {"at 200 K": {"pure": 61.0, "with_defects": 21.9}, "at 400 K": {"pure": 26.2, "with_defects": 12.9}, "at 600 K": {"pure": 16.1, "with_defects": 9.32}, "with boundaries that limit free paths to 20 nm, at 300 K": {"pure": 6.14, "with_defects": 3.98}, "with boundaries that limit free paths to 100 nm, at 300 K": {"pure": 13.6, "with_defects": 6.5}, "with boundaries that limit free paths to 1000 nm, at 300 K": {"pure": 25.8, "with_defects": 9.92}}, "below_which_half_of_the_heat_is_carried_by_relaxation_times_at_300_K": {"frequency_THz": {"pure": 1.6}, "free_path_nm": {"pure": 250}}, "mean_scattering_rates_of_phonons_at_300_K_per_ns": {"0.5 THz": {"by_the_defects": 0.2, "by_their_bonds_alone": 0.088, "in_the_pure_crystal": 1.9}, "1 THz": {"by_the_defects": 6.6, "by_their_bonds_alone": 2.9, "in_the_pure_crystal": 5.0}, "1.5 THz": {"by_the_defects": 250, "by_their_bonds_alone": 210, "in_the_pure_crystal": 11}, "2 THz": {"by_the_defects": 120, "by_their_bonds_alone": 110, "in_the_pure_crystal": 44}, "3 THz": {"by_the_defects": 120, "by_their_bonds_alone": 89, "in_the_pure_crystal": 70}, "4 THz": {"by_the_defects": 31, "by_their_bonds_alone": 140, "in_the_pure_crystal": 130}}}, "lowest_resonance": {"frequency_THz": 1.5}, "the_guest's_neighbours": [{"to": "4 Ga", "distance_Å": 2.58, "stretching_constant_eV_per_Å2": 5.2}, {"to": "6 As", "distance_Å": 2.84, "stretching_constant_eV_per_Å2": 2.4}], "principal_stiffnesses_against_moving_that_atom_alone_eV_per_Å2": {"W": [10.5, 10.5, 10.5]}}}, "agreement": "At 300 K, 1e20 of these defects per cm³ lower the mean conductivity by 57% in r²SCAN, 58% in HSE06 and 57% in PBEsol. So the methods roughly agree on the added resistivity, whose largest value is 1.22 times the smallest. The lowest resonance is at 1.8 THz in r²SCAN, 1.9 THz in HSE06 and 1.5 THz in PBEsol.", "structure": {"host": {"cell_in_Å": {"r²SCAN": {"a": 5.672}, "HSE06": {"a": 5.667}, "PBEsol": {"a": 5.683}}, "sites_in_r²SCAN": [["Ga", "4a", 0.0, 0.0, 0.0], ["As", "4c", 0.25, 0.25, 0.25]], "starting_structure": "a measured one from the Crystallography Open Database"}, "the_guest's_place_in_r²SCAN_as_fractions_of_the_cell": [0.249, 0.249, 0.751], "nearby_atoms_in_r²SCAN_in_Å_from_the_guest_with_x_along_a_and_y_in_the_plane_of_a_and_b": [["W", 0.0, 0.0, 0.0], ["Ga", -1.47, -1.47, 1.47], ["Ga", 1.48, 1.48, 1.48], ["Ga", -1.48, 1.48, -1.48], ["Ga", 1.48, -1.48, -1.48], ["As", 0.0, 0.0, 2.86], ["As", -2.86, 0.0, 0.0], ["As", 0.0, -2.86, 0.0], ["As", 0.0, 2.87, 0.0], ["As", 2.87, 0.0, 0.0], ["As", 0.0, 0.0, -2.87]]}, "notes": {"on all the methods": ["These values are for this defect alone, spread at random, with no clusters or precipitates. The higher concentrations may be far more than the crystal can dissolve.", "Spin–orbit coupling is left out.", "In r²SCAN, the added resistivity at 1e20 per cm³ changes by 1.3% without the finest mesh of wavevectors, by relaxation times.", "In the small supercell, one k-point leaves a force of up to 0.14 eV/Å in r²SCAN on the structure that was relaxed with several. So the defect feels its periodic images strongly there, and the other methods' differences from r²SCAN are less sure.", "The pure crystal's own force constants and scattering rates were calculated once beforehand, in 113 core-hours, which the runs below leave out."], "on PBEsol": ["Force constants that should be equal differ from their mean by up to 0.44 eV/Å², or 4.4% of a host atom's stiffness, so they are rough.", "Left free, it lost some of the symmetry of r²SCAN's structure in the small supercell, but gained under 1 meV by that. The single k-point lacks that symmetry too and is the likely cause, so it was relaxed again with the symmetry held, and that is the structure used."]}, "run_times": ["r²SCAN relaxation in VASP, 2 runs (65 to 217 atoms): 298 to 889 s each on 32 vCPUs (AMD EPYC, Intel Xeon).", "r²SCAN relaxation in VASP (65 atoms): 70 s on 16 vCPUs (Intel Xeon).", "r²SCAN force constants in VASP, 2 runs (65 atoms): 862 to 1,411 s each on 16 vCPUs (AMD EPYC).", "the change in the force constants, and the supercell's stability, 7 runs: 1 to 2 s each on 4 vCPUs (AMD EPYC, Intel Xeon).", "r²SCAN force constants in VASP, 3 runs (217 atoms): 1,110 to 2,248 s each on 32 vCPUs (AMD EPYC).", "the T-matrix, and the Boltzmann equation in phono3py, 3 runs: 291 to 407 s each on 16 vCPUs (AMD EPYC, Intel Xeon).", "the scattering's phase shifts, for any resonances, 3 runs: 81 to 97 s each on 16 vCPUs (AMD EPYC).", "HSE06 relaxation in VASP (65 atoms): 337 s on 16 vCPUs (Intel Xeon).", "HSE06 force constants in VASP, 3 runs (65 atoms): 1,980 to 2,099 s each on 16 vCPUs (AMD EPYC, Intel Xeon).", "PBEsol relaxation in VASP, 2 runs (65 atoms): 85 to 161 s each on 16 vCPUs (Intel Xeon).", "PBEsol force constants in VASP, 2 runs (65 atoms): 347 to 651 s each on 16 vCPUs (AMD EPYC)."]}